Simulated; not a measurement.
{"material": "amorphous SiO₂/largely crystalline HfO₂ with an oxide layer of Nb, at 10.9×10¹⁴ cations/cm²", "family": "thinner and thicker dipole layers between amorphous silica and largely crystalline hafnia", "design": {"dopant": "Nb", "codopant": null, "share": 50, "cations": 12}, "added_cations_1e14_per_cm2": {"Nb": 10.88}, "method": "Learned potentials made this structure. NEP89 quenched the two films, and PET-MAD relaxed them, and then, with every mass set to 25 u, melted the middle of the stack at 5000 K, held it at 3200 K for 4.5 ps, cooled it to 1400 K in 9 ps and then to 100 K, and relaxed it. r²SCAN at 500 eV (PAW, Γ point, dipole correction) then relaxed it for up to 12 steps, towards 0.12 eV/Å. Atoms tagged 0 stayed where the potentials put them, and those tagged 2 moved as one body. The undoped stacks' and crystalline oxides' values were calculated beforehand in the DFT code, with the same PAW files. A threshold shift is the vacuum step of a blank, which is the same stack with a layer of HfO₂, less this stack's. The blank's layer has as many cations as this one. What HSE06 adds to the blank is taken from a blank with eight. No cell was tested for whether bonds still join the silica to the hafnia.", "check_against_measurements": "At this dose the method failed its check. With La, Al and Y, mean shifts from the blank were 0.37 V off, where predicting no shift gives 0.29, though the three came out in the measured order. From the stack with no layer, which wasn't the check's zero, they were 0.20 V off. The measured values were interpolated or scaled from other doses, and the other elements and quantities are unchecked at this one. No measured shift was compared for Nb.", "limits": "There is no silicon channel, gate metal or fixed charge, and the layer was put at the interface by hand. The potentials have no explicit long-range electrostatics. PET-MAD's energies favour large dipoles more than r²SCAN's do, so it probably exaggerates differences between layers. The slab's free faces can set its gap. The melt's height is fixed by an assumed volume for each oxide, which the added thickness mostly repeats.", "note": "This is one small glass. Its step scatters from glass to glass by 0.6 to 1.2 V, depending on the layer, so only the mean of many is a prediction. A state's shares are as the DFT code divides it among the atoms, and another division would give other shares.", "zero_of_the_shifts": "The blank only adds HfO₂ to HfO₂, which should shift nothing, yet its vacuum step lies 0.41 ± 0.05 V from that of the stack with no layer, for an unknown cause. So the zero of these shifts is unsure by about that much, and those from the blank were mostly more negative than the measured ones.", "threshold_shift_of_all_cells_V": {"mean": -0.447, "standard_error": 0.063, "cells": 127, "mean_from_the_stack_with_no_layer": -0.03}, "r2SCAN": {"vacuum_step_hafnia_less_silica_eV": -1.362, "slab_gap_eV": 3.053, "highest_filled_state_shares": {"Si": 0.0, "O": 0.95, "Hf": 0.01, "Nb": 0.04}, "lowest_empty_state_shares": {"Si": 0.0, "O": 0.32, "Hf": 0.05, "Nb": 0.63}, "threshold_shift_V": -0.784, "largest_force_left_eV_per_angstrom": 0.107, "dopants": {"Nb": {"effective_coordination_number": 4.7, "oxygen_bond_angstrom": 1.918, "share_of_its_oxygens_on_Si": 0.16, "share_of_its_oxygens_on_Hf": 0.65}}, "Si_O_Si_bridges": 44, "oxygens_on_one_Si": 8, "O_O_bonds": 0}, "structure_from_the_learned_potentials": {"cell_angstrom": [10.5, 10.5, 31.0], "elements": "Si O O Si O O Si O O O O O O O O O O O Si Si O Si O O O O Si Si O O Si O O Si Si O Si O Si Si O O O O Si Si O O O O O O O Si Si O O O Si Si Si O O Si O O O Si O O O Si O Hf Hf O Hf O O O Hf O O Hf O O O O O O Hf Hf Hf O O O O Hf O Hf Hf O O Hf Hf O O Hf O Hf Hf O Hf O Hf O Hf O O O O O Hf O O Hf O O O Hf O O O O O O O O O O O Hf O Hf O O O O O Nb Nb O O O Nb O O Nb Nb O Nb O Nb O O O O O Nb Nb Nb O O O Nb O O O O Nb O O O O O O", "tags": "110110010111001001101111011001000100010100000111100100100011011010001010111222122112212221121211222211121221122221121111221122121121211221221112111111111111111111111111111111111111111111", "positions_angstrom": [[2.917, 1.631, 11.647], [3.396, 7.043, 9.339], [6.627, 9.704, 5.234], [8.456, 0.951, 10.63], [7.481, 6.273, 12.024], [6.718, 4.893, 7.428], [4.509, 2.993, 8.142], [5.884, 2.927, 8.968], [7.6, 8.615, 7.526], [8.853, 0.272, 12.052], [5.088, 5.874, 11.017], [7.684, 10.326, 9.672], [5.556, 5.339, 5.091], [1.045, 4.351, 5.752], [3.985, 9.662, 9.67], [8.348, 3.036, 8.092], [1.243, 9.675, 5.365], [7.342, 4.958, 9.874], [0.704, 5.642, 10.735], [0.204, 8.68, 6.142], [3.508, 7.907, 11.688], [5.963, 1.774, 11.962], [2.625, 0.388, 12.626], [0.49, 6.568, 9.415], [4.457, 6.346, 7.211], [7.258, 2.041, 10.989], [3.682, 6.282, 11.782], [7.862, 9.688, 6.311], [9.864, 2.401, 6.055], [0.32, 4.097, 10.423], [4.021, 10.445, 8.251], [7.293, 3.114, 5.643], [2.915, 6.08, 5.118], [0.587, 2.671, 9.69], [3.371, 5.82, 8.274], [4.822, 3.277, 6.562], [7.117, 3.914, 8.672], [9.288, 8.405, 9.727], [1.555, 5.878, 6.008], [6.655, 6.216, 10.656], [3.652, 4.265, 8.691], [3.831, 10.454, 5.131], [1.917, 5.953, 7.589], [3.85, 1.557, 8.341], [6.113, 4.17, 6.09], [3.085, 8.403, 10.184], [6.796, 7.65, 9.852], [10.208, 6.331, 11.789], [4.507, 1.613, 11.204], [1.891, 1.73, 5.984], [5.171, 9.845, 7.269], [1.878, 1.93, 10.422], [8.015, 0.734, 6.8], [0.844, 2.901, 6.488], [8.903, 6.664, 12.691], [9.223, 9.119, 5.633], [2.683, 10.059, 7.416], [0.941, 3.118, 8.102], [0.292, 8.167, 9.204], [7.803, 8.76, 9.17], [2.395, 0.167, 5.929], [2.268, 5.625, 11.262], [10.235, 10.37, 17.225], [8.362, 2.306, 6.621], [1.52, 8.824, 10.06], [4.749, 7.971, 5.212], [0.517, 7.113, 5.75], [4.431, 6.442, 5.597], [4.131, 8.178, 16.324], [0.293, 8.938, 7.749], [9.787, 1.672, 9.949], [5.069, 9.499, 5.67], [10.46, 5.758, 20.158], [6.58, 2.088, 21.808], [9.032, 4.038, 20.484], [3.704, 9.078, 24.089], [4.822, 7.329, 24.378], [6.187, 0.326, 25.851], [3.747, 3.204, 15.41], [3.703, 5.583, 24.09], [4.819, 0.328, 24.376], [10.29, 7.307, 22.211], [2.33, 0.208, 22.079], [7.485, 9.072, 25.479], [3.704, 2.08, 24.088], [3.267, 0.887, 18.821], [8.955, 5.575, 24.09], [6.231, 2.072, 23.892], [8.629, 0.322, 25.901], [8.313, 1.995, 20.353], [7.148, 1.769, 18.375], [2.236, 9.076, 25.483], [1.208, 5.762, 21.828], [3.38, 3.83, 25.902], [7.968, 5.986, 20.768], [5.596, 6.038, 17.433], [8.629, 3.821, 25.9], [4.819, 3.831, 24.376], [8.634, 7.324, 25.907], [7.482, 2.072, 25.477], [4.008, 1.746, 17.011], [5.025, 3.78, 22.214], [7.614, 3.829, 21.982], [2.234, 2.079, 25.478], [10.266, 1.807, 16.18], [0.938, 3.829, 25.852], [8.956, 9.072, 24.089], [1.477, 10.322, 18.365], [8.469, 2.011, 17.024], [10.073, 7.324, 24.381], [10.069, 3.824, 24.377], [0.985, 9.067, 23.899], [7.484, 5.573, 25.479], [7.564, 0.303, 21.918], [6.218, 9.171, 21.769], [3.386, 7.331, 25.909], [0.975, 1.954, 21.583], [2.363, 7.329, 21.896], [1.473, 8.403, 17.644], [5.037, 0.437, 22.265], [6.232, 9.07, 23.895], [6.192, 7.324, 25.852], [1.294, 8.98, 21.767], [3.467, 3.393, 18.441], [6.188, 3.827, 25.85], [2.234, 5.579, 25.482], [10.231, 0.344, 22.25], [0.981, 2.072, 23.894], [8.017, 8.653, 20.97], [6.256, 5.463, 21.77], [6.232, 5.574, 23.894], [2.054, 8.764, 14.778], [0.982, 5.573, 23.896], [2.926, 2.272, 21.06], [10.465, 3.816, 22.246], [3.38, 0.33, 25.901], [8.954, 2.071, 24.086], [2.432, 9.419, 20.033], [0.942, 7.323, 25.857], [0.938, 0.328, 25.851], [0.736, 0.907, 14.638], [1.376, 4.21, 18.478], [5.486, 7.308, 22.192], [10.07, 0.323, 24.377], [5.606, 0.522, 17.362], [10.375, 8.945, 20.223], [8.716, 8.252, 13.009], [2.828, 2.981, 12.641], [5.299, 5.094, 20.052], [8.887, 8.968, 16.888], [9.255, 7.319, 20.188], [5.482, 2.102, 20.081], [9.514, 7.66, 15.916], [7.002, 8.858, 16.882], [3.702, 0.309, 20.609], [1.211, 6.204, 15.419], [6.379, 0.539, 12.888], [9.928, 5.349, 15.665], [4.069, 3.789, 13.726], [5.093, 9.587, 20.204], [6.704, 4.73, 17.422], [0.324, 0.792, 19.905], [2.347, 10.494, 14.57], [3.879, 5.638, 13.298], [8.589, 10.298, 15.107], [8.027, 5.191, 16.242], [9.138, 5.793, 13.984], [10.385, 5.05, 17.527], [7.867, 9.869, 13.491], [5.432, 9.447, 15.976], [4.04, 3.723, 20.191], [8.101, 10.438, 18.904], [5.635, 3.08, 12.975], [2.522, 5.856, 17.705], [2.342, 7.24, 16.539], [2.404, 0.409, 16.607], [10.209, 3.588, 15.2], [2.478, 4.782, 20.515], [6.268, 9.011, 14.372], [9.01, 0.024, 20.528], [7.687, 3.943, 18.941], [4.306, 0.422, 15.157], [8.899, 7.675, 18.449], [5.815, 3.009, 17.223], [1.126, 2.527, 17.407], [0.326, 3.228, 19.93]]}, "structure_after_r2SCAN": {"cell_angstrom": [10.5, 10.5, 31.0], "elements": "Si O O Si O O Si O O O O O O O O O O O Si Si O Si O O O O Si Si O O Si O O Si Si O Si O Si Si O O O O Si Si O O O O O O O Si Si O O O Si Si Si O O Si O O O Si O O O Si O Hf Hf O Hf O O O Hf O O Hf O O O O O O Hf Hf Hf O O O O Hf O Hf Hf O O Hf Hf O O Hf O Hf Hf O Hf O Hf O Hf O O O O O Hf O O Hf O O O Hf O O O O O O O O O O O Hf O Hf O O O O O Nb Nb O O O Nb O O Nb Nb O Nb O Nb O O O O O Nb Nb Nb O O O Nb O O O O Nb O O O O O O", "tags": "110110010111001001101111011001000100010100000111100100100011011010001010111222122112212221121211222211121221122221121111221122121121211221221112111111111111111111111111111111111111111111", "positions_angstrom": [[3.02, 1.679, 11.59], [3.389, 7.059, 9.324], [6.627, 9.704, 5.234], [8.516, 0.976, 10.579], [7.49, 6.305, 12.002], [6.718, 4.893, 7.428], [4.509, 2.993, 8.142], [5.884, 2.931, 8.962], [7.6, 8.615, 7.526], [8.936, 0.309, 11.991], [5.091, 5.895, 10.99], [7.716, 10.344, 9.649], [5.556, 5.339, 5.091], [1.045, 4.351, 5.752], [3.985, 9.674, 9.67], [8.348, 3.036, 8.092], [1.243, 9.675, 5.365], [7.337, 4.975, 9.862], [0.719, 5.649, 10.724], [0.204, 8.68, 6.142], [3.517, 7.934, 11.674], [6.051, 1.844, 11.906], [2.739, 0.418, 12.54], [0.5, 6.57, 9.402], [4.457, 6.346, 7.211], [7.343, 2.094, 10.922], [3.694, 6.314, 11.766], [7.862, 9.688, 6.311], [9.864, 2.401, 6.055], [0.347, 4.102, 10.42], [4.021, 10.445, 8.251], [7.293, 3.114, 5.643], [2.915, 6.08, 5.118], [0.633, 2.683, 9.683], [3.371, 5.82, 8.274], [4.822, 3.277, 6.562], [7.117, 3.914, 8.672], [9.287, 8.396, 9.721], [1.555, 5.878, 6.008], [6.659, 6.239, 10.64], [3.652, 4.265, 8.691], [3.831, 10.454, 5.131], [1.917, 5.953, 7.589], [3.85, 1.557, 8.341], [6.113, 4.17, 6.09], [3.082, 8.417, 10.175], [6.791, 7.676, 9.844], [10.219, 6.342, 11.763], [4.604, 1.654, 11.138], [1.891, 1.73, 5.984], [5.171, 9.845, 7.269], [1.948, 1.972, 10.395], [8.015, 0.734, 6.8], [0.844, 2.901, 6.488], [8.917, 6.705, 12.652], [9.223, 9.119, 5.633], [2.683, 10.059, 7.416], [0.941, 3.118, 8.102], [0.293, 8.168, 9.203], [7.81, 8.771, 9.164], [2.395, 0.167, 5.929], [2.282, 5.646, 11.252], [10.354, 10.439, 17.12], [8.362, 2.306, 6.621], [1.516, 8.832, 10.059], [4.749, 7.971, 5.212], [0.517, 7.113, 5.75], [4.431, 6.442, 5.597], [4.238, 8.202, 16.233], [0.293, 8.938, 7.749], [9.848, 1.67, 9.896], [5.069, 9.499, 5.67], [10.604, 5.774, 20.04], [6.695, 2.096, 21.698], [9.147, 4.047, 20.39], [3.828, 9.091, 23.972], [4.946, 7.342, 24.261], [6.311, 0.34, 25.734], [3.848, 3.248, 15.341], [3.827, 5.596, 23.973], [4.944, 0.341, 24.259], [10.394, 7.322, 22.085], [2.471, 0.223, 21.976], [7.609, 9.085, 25.362], [3.828, 2.093, 23.971], [3.392, 0.919, 18.707], [9.079, 5.588, 23.973], [6.355, 2.085, 23.775], [8.753, 0.335, 25.784], [8.424, 2.005, 20.264], [7.272, 1.806, 18.253], [2.361, 9.09, 25.366], [1.334, 5.784, 21.716], [3.504, 3.843, 25.785], [8.096, 5.993, 20.668], [5.732, 6.148, 17.393], [8.753, 3.834, 25.783], [4.943, 3.844, 24.259], [8.758, 7.337, 25.79], [7.606, 2.085, 25.36], [4.134, 1.775, 16.911], [5.135, 3.798, 22.092], [7.72, 3.843, 21.881], [2.358, 2.092, 25.361], [10.377, 1.87, 16.062], [1.062, 3.842, 25.735], [9.08, 9.085, 23.972], [1.585, 10.375, 18.247], [8.57, 2.048, 16.896], [10.197, 7.337, 24.264], [10.193, 3.837, 24.26], [1.109, 9.08, 23.782], [7.608, 5.586, 25.362], [7.679, 0.306, 21.817], [6.334, 9.173, 21.646], [3.51, 7.344, 25.792], [1.102, 1.979, 21.465], [2.464, 7.362, 21.792], [1.573, 8.466, 17.525], [5.157, 0.453, 22.144], [6.357, 9.083, 23.778], [6.316, 7.337, 25.735], [1.409, 9.017, 21.646], [3.565, 3.432, 18.329], [6.312, 3.84, 25.733], [2.358, 5.592, 25.365], [10.352, 0.358, 22.132], [1.105, 2.085, 23.777], [8.122, 8.67, 20.841], [6.375, 5.473, 21.648], [6.356, 5.587, 23.777], [2.137, 8.81, 14.689], [1.106, 5.586, 23.779], [3.042, 2.282, 20.94], [10.58, 3.832, 22.142], [3.504, 0.343, 25.784], [9.078, 2.084, 23.969], [2.539, 9.45, 19.912], [1.067, 7.336, 25.74], [1.062, 0.342, 25.735], [0.834, 0.957, 14.526], [1.473, 4.26, 18.376], [5.608, 7.315, 22.076], [10.194, 0.336, 24.26], [5.74, 0.563, 17.247], [10.477, 8.974, 20.117], [8.766, 8.297, 12.936], [2.95, 3.019, 12.591], [5.461, 5.076, 19.908], [8.998, 9.032, 16.812], [9.383, 7.324, 20.09], [5.585, 2.103, 19.973], [9.627, 7.718, 15.855], [7.124, 8.898, 16.767], [3.826, 0.321, 20.492], [1.294, 6.25, 15.324], [6.466, 0.62, 12.844], [10.014, 5.402, 15.594], [4.172, 3.858, 13.674], [5.212, 9.591, 20.083], [6.787, 4.795, 17.388], [0.437, 0.819, 19.8], [2.442, 10.534, 14.475], [3.916, 5.71, 13.289], [8.674, 10.363, 15.025], [8.116, 5.219, 16.21], [9.141, 5.859, 13.961], [10.474, 5.109, 17.452], [7.941, 9.924, 13.424], [5.534, 9.472, 15.877], [4.164, 3.736, 20.072], [8.241, 10.463, 18.78], [5.725, 3.158, 12.893], [2.612, 5.924, 17.614], [2.438, 7.289, 16.432], [2.488, 0.5, 16.494], [10.311, 3.655, 15.095], [2.624, 4.808, 20.439], [6.349, 9.042, 14.268], [9.118, 0.036, 20.424], [7.824, 3.948, 18.849], [4.404, 0.446, 15.075], [9.023, 7.713, 18.364], [5.92, 3.061, 17.144], [1.206, 2.589, 17.313], [0.45, 3.256, 19.836]]}, "run_times": ["melt and quench of 2 cells with the learned potential PET-MAD, 64 runs (186 atoms): 3,165 to 6,610 s each on 4 vCPUs (AMD EPYC, Intel Xeon).", "r²SCAN relaxation, 128 runs (186 atoms): 113 to 1,153 s each on 16 vCPUs (AMD EPYC, Intel Xeon).", "HSE06 single point, 4 runs (186 atoms): 591 to 1,228 s each on 16 vCPUs (AMD EPYC, Intel Xeon)."]}